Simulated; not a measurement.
{"formula": "CdAlSbTe", "space_group": "R3m", "property": "point defect", "of": {"defect": "Sb vacancy"}, "method": {"name": "DD-RSH-CAM supercell at one k-point, with the atoms held where r²SCAN+rVV10 left them after a search in PBEsol, and corrected for its size", "program": "VASP 6.6.1, with our DFT code for the band gap and the permittivities, and pydefect 0.10.1 for the correction", "known_error": "Seven anion vacancies' levels were 0.2 eV from measured ones on average."}, "notes": ["Charges from +3 to −3 were calculated, in a supercell of 48 atoms whose images lie 11.8 Å apart. There, at one mean-value k-point, away from Γ, VASP relaxed 21 defect structures with PBEsol, and then, with r²SCAN+rVV10, the best at each charge that the defect held. A relaxation stops, often at its first step in the second functional, once it is predicted to gain under 4 meV more in the first or 8 meV in the second, and that gain is counted. One that runs out of steps may have up to 50 meV left. The size correction (after Kumagai and Oba) uses a static permittivity of 11.0 to 11.6 by axis.", "VASP then ran DD-RSH-CAM on seven of the defect's structures and on the perfect cell, with the atoms held. Those are the states that were stable in r²SCAN or might become so, and the hybrid hasn't tested any other charge. The valence-band top is the perfect cell's highest level, moved by r²SCAN's step from its k-point to the true top, and the gap of 2.0 eV is DD-RSH-CAM's by our DFT code. These values leave out spin–orbit coupling, which narrows the ground state's gap by 0.23 eV. DD-RSH-CAM's share of exact exchange falls from 100% at short range to 11% at long range, which is the inverse of the crystal's electronic permittivity, and is half way between at 0.4 Å.", "The remaining notes are on the crystal's structure and ground state.", "The gap in r²SCAN+rVV10 is typically 20 to 30% too narrow, by our tests.", "With spin–orbit coupling a gap in r²SCAN+rVV10 is usually too narrow, so it needn't be nearer the real one than the gap without."], "caution": "Some of these results are doubtful; see the notes after them.", "values": {"host_band_gap_eV": 1.97, "stable_charges": [3, 1, -1, -2, -3], "further_charges_may_be_stable": true, "transition_levels": [{"charges": "+3/+1", "above_valence_band_eV": 0.44, "below_conduction_band_eV": 1.53}, {"charges": "+1/-1", "above_valence_band_eV": 0.88, "below_conduction_band_eV": 1.1}, {"charges": "-1/-2", "above_valence_band_eV": 1.25, "below_conduction_band_eV": 0.72}, {"charges": "-2/-3", "above_valence_band_eV": 1.74, "below_conduction_band_eV": 0.23}]}, "structure": {"cell": {"a": 4.44, "c": 22.177}, "sites": [["Cd", "3a", 0, 0, 0], ["Al", "3a", 0, 0, 0.4946], ["Sb", "3a", 0, 0, 0.1249], ["Te", "3a", 0, 0, 0.614]], "relaxed_in": "r²SCAN+rVV10", "starting_structure": "a calculated one from the Materials Project"}, "ground_state": {"method": "r²SCAN+rVV10", "program": "our DFT code", "energy_above_hull_meV_per_atom": 15, "magnetic_order": "none"}, "notes_on_the_results": {"notes": ["As the Fermi level rises through the gap, the defect's charge goes from +3 to +1, then −1, then −2, then −3. (+3/+1) lies 0.44 eV above the valence-band top and 1.53 eV below the conduction-band bottom. It takes more than one electron at once (negative U), and there the charge +2 lies 0.38 eV higher. (+1/−1) lies 0.88 eV above the valence-band top and 1.10 eV below the conduction-band bottom. It takes more than one electron at once, but there the charge 0 lies 0.01 eV higher, so near that a negative U isn't shown. (−1/−2) lies 1.25 eV above the valence-band top and 0.72 eV below the conduction-band bottom. (−2/−3) lies 1.74 eV above the valence-band top and 0.23 eV below the conduction-band bottom.", "Counting from the valence-band top, the study from r²SCAN+rVV10's energies, in HSE06's gap of 1.8 eV, has (+3/+1) at 0.10 eV; (+1/0) at 0.50 eV; (0/−1) at 0.65 eV; (−1/−2) at 1.06 eV; (−2/−3) at 1.59 eV. That puts (+3/+1) 1.68 eV, (+1/0) 1.27 eV, (0/−1) 1.12 eV, (−1/−2) 0.72 eV and (−2/−3) 0.18 eV below HSE06's conduction-band bottom.", "At a charge of +3, its 3 nearest Al (at first 2.69 Å away) move about 0.7 Å outwards, and its nearest Cd (at first 2.77 Å away) moves about 0.85 Å outwards. At a charge of +1, one Cd atom nearby moves 1.3 Å towards the site, and then has 1 Al at 2.77 Å and 2 Te at 3.03 Å. At a charge of −1, one Cd atom nearby moves 3.0 Å, into the empty site, and then has 3 Al at 2.61 to 2.95 Å. At a charge of −2, with one unpaired electron and 41% of the atoms' spin on one Al and one Cd, one Cd atom nearby moves 2.9 Å, into the empty site, and then has 3 Al at 2.59 to 2.71 Å. At a charge of −3, one Cd atom nearby moves 2.9 Å, into the empty site, and then has 3 Al at 2.56 Å.", "That near the conduction-band bottom, and at so high a charge, (−2/−3) may not lie in the gap at all, given the error of the correction for the cell's size.", "At a charge of −1, −2 and −3 it has in effect become Cd on Sb's site beside a vacancy of Cd. No barrier to that change was calculated, so a plain vacancy may persist, with other levels. Only the nearest neighbours are listed, so longer bonds may be left out.", "The study in r²SCAN has these doubts, which the hybrid hasn't tested. With the Fermi level at the valence-band top, Te on Sb's site and a distant vacancy of Te together cost 1.5 eV less, so there this vacancy may turn into such a pair."]}, "run_times": {"this_property": ["Our DFT code, r²SCAN DFPT permittivity and Born charges with their ground state (4 atoms, 196 k-points, 784-point k-mesh for the density and further k-points of its own for the field's response): 1.9 min on 4 vCPUs (Intel Xeon 6975P-C).", "Our DFT code, RPA@r²SCAN dielectric matrix at one q-point with its ground state (4 atoms, 4 k-points, 1,133 empty bands, 150 eV screening cutoff): 6 s on 16 vCPUs (AMD EPYC).", "Our DFT code, DD-RSH-CAM single point (4 atoms, 108 k-points): 30 s on 16 vCPUs (Intel Xeon).", "Our DFT code, r²SCAN single point, 2 runs (4 atoms): 2 s (75 k-points) and 7 s (338 k-points) on 4 vCPUs.", "Our DFT code, r²SCAN single point with band energies, 3 runs (4 atoms): from 3 s (75 k-points, bands at 3 k-points) to 14 s (196 k-points, bands at 4 k-points) on 4 vCPUs (AMD EPYC), summing to 23 s.", "Our DFT code, HSE06 single point with band energies (4 atoms, 75 k-points, bands at 1 k-point): 25 s on 16 vCPUs (AMD EPYC).", "Our DFT code, r²SCAN DFPT Γ-point phonons, permittivity and Born charges with their ground state (4 atoms, 108 k-points, 432-point k-mesh for the density and further k-points of its own for the field's response): 3.5 min on 4 vCPUs (Intel Xeon).", "pydefect, finite-size charge corrections, 37 runs: 2 to 3 s each on 4 vCPUs, summing to 78 s.", "Its runs, timed or not, include those on the perfect crystal, and the semilocal search for the defect's structures."]}}